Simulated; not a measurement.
{"material": "amorphous Ti₉₂La₈ oxide", "nominal_atomic_percent": {"La": 2.7, "O": 66.22, "Ti": 31.08}, "how_its_cells_were_made": "The learned potential PET-MAD-S 1.6 cooled 6 melts of about 100 atoms (starting temperature 2800 to 3300 K) at 61 to 73 K/ps, with its pressure corrected to DFT's, to 45% of their starting temperature, and then to 300 K in a few ps. VASP, in r²SCAN+rVV10 without spin, then relaxed each glass's atoms and volume at 0 K. Springs kept the hot anions from pairing. So fast a quench leaves more disorder than a real glass has, and the composition may really crystallise or unmix.", "cell": "Number 5 of 6. One cell's values scatter about the glass's.", "atoms_in_the_cell": {"La": 4, "O": 66, "Ti": 30}, "structure": {"method": "A learned potential's quench, last relaxed in r²SCAN+rVV10 by our DFT code.", "cubic_cell_side_angstrom": 10.519, "positions_angstrom": {"La": [[3.04, 8.74, 7.22], [4.19, 3.25, 0.35], [4.09, 2.08, 7.0], [8.4, 7.97, 2.49]], "O": [[9.52, 8.73, 0.04], [5.93, 2.08, 2.07], [2.62, 4.79, 1.29], [0.69, 1.56, 8.16], [8.16, 10.36, 1.67], [10.05, 7.26, 4.2], [9.41, 2.22, 5.48], [6.0, 1.29, 5.8], [1.93, 2.12, 10.25], [7.78, 1.67, 0.01], [7.24, 4.82, 7.59], [10.21, 9.76, 3.49], [7.91, 2.53, 7.45], [0.76, 9.42, 8.5], [4.27, 6.61, 0.4], [8.99, 6.58, 9.2], [5.22, 5.26, 5.91], [3.49, 4.92, 3.83], [8.6, 0.09, 8.45], [4.59, 7.03, 3.43], [3.85, 2.41, 4.54], [7.03, 7.44, 6.29], [10.36, 0.85, 0.18], [5.97, 1.56, 8.64], [4.62, 8.91, 1.63], [3.25, 0.37, 8.51], [1.35, 5.53, 5.6], [9.76, 1.99, 2.74], [4.54, 0.32, 3.4], [6.67, 9.46, 10.19], [6.65, 8.93, 3.88], [2.79, 0.35, 5.89], [4.48, 3.97, 8.45], [2.13, 9.81, 0.37], [1.64, 4.44, 9.02], [9.61, 5.74, 2.01], [9.21, 5.78, 6.55], [3.54, 6.32, 7.58], [2.31, 1.38, 2.2], [4.46, 0.79, 0.32], [1.01, 6.82, 7.76], [6.16, 3.57, 4.25], [0.3, 3.63, 0.82], [10.38, 3.67, 7.19], [6.44, 4.18, 10.34], [6.15, 6.8, 8.72], [0.87, 4.31, 3.24], [8.16, 10.23, 5.91], [7.58, 1.17, 3.78], [0.87, 6.66, 10.49], [8.8, 4.38, 4.57], [7.02, 6.9, 0.83], [9.45, 8.12, 7.16], [6.01, 9.85, 7.51], [2.55, 9.53, 3.32], [1.42, 8.28, 5.46], [7.03, 5.95, 3.26], [4.39, 8.77, 9.31], [1.78, 6.97, 2.48], [2.26, 3.48, 6.49], [5.15, 4.81, 2.04], [0.11, 0.24, 5.91], [8.02, 3.68, 1.91], [1.34, 2.16, 4.56], [4.66, 8.82, 5.45], [9.16, 3.66, 9.46]], "Ti": [[2.15, 4.04, 4.56], [7.16, 0.86, 7.2], [0.07, 6.89, 5.89], [2.77, 0.89, 4.19], [1.7, 0.38, 9.47], [9.81, 9.88, 7.3], [8.73, 3.94, 6.39], [3.56, 6.22, 2.05], [7.68, 1.76, 1.91], [9.51, 4.1, 3.0], [5.49, 5.26, 4.09], [7.95, 6.57, 7.73], [10.46, 7.61, 9.31], [5.6, 7.68, 10.28], [5.24, 5.41, 7.7], [2.04, 5.29, 7.45], [6.86, 5.17, 1.49], [0.87, 5.55, 1.41], [0.69, 1.92, 1.42], [8.68, 10.33, 10.47], [9.29, 0.71, 4.37], [0.42, 3.16, 9.28], [0.61, 2.12, 6.32], [4.86, 8.87, 3.55], [1.07, 8.46, 3.71], [5.32, 10.37, 9.4], [3.43, 10.31, 1.5], [7.5, 3.07, 9.31], [6.5, 9.01, 5.83], [5.69, 1.87, 3.99]]}}, "density": {"method": "The volume that VASP's r²SCAN+rVV10 gave after the learned potential's quench.", "known_error": "It was 4% from the measured density (root mean square) in 45 oxide glasses and dense films.", "g_per_cm3": 4.35}, "thermal_conductivity": {"method": "Calculated by the harmonic theory of Allen and Feldman, in r²SCAN+rVV10 without spin, by our plane-wave PAW DFT code. That relaxed the cell's atoms again at its volume, to 0.003 eV/Å, and found its force constants by perturbation theory, at 500 eV and Γ. They were interpolated to 4×4×4 wavevectors, with the long-ranged forces of the Born charges. A mode's diffusivity sums its couplings to the others by the heat flux, and we gave that sum's delta function a Gaussian's standard deviation of 1.2 meV, which is four spacings of the lower half of the modes. The modes have Bose–Einstein statistics, and the structure is frozen at every temperature. Anharmonicity, the long free paths of sound waves, any electrons' heat and a film's interfaces are left out.", "known_error": "It usually reads low, and it failed its check on films. For about 55 bulk oxide glasses at room temperature, it gave a median 0.8 of the measured value, and 0.65 to 1.1 for eight in ten. About a quarter of those were measured as diffusivities, which we multiplied by our own heat capacities. For 19 oxide and nitride films the median was 0.8 too, but that range was 0.5 to 1.6, and it predicted the changes between one laboratory's films no better than assuming none. In–Zn and In–Ga–Zn oxides read 0.45 to 0.75, and no oxide of Hf or Zr could be checked. Other temperatures are nearly unchecked, and the cold values can be much lower still, as Si₃N₄'s was at 100 K.", "at_300_k_w_per_m_k": 1.12, "along_x_y_and_z_at_300_k_w_per_m_k": [1.08, 1.11, 1.17], "by_temperature_w_per_m_k": {"100 K": 0.507, "150 K": 0.74, "200 K": 0.909, "250 K": 1.03, "300 K": 1.12, "400 K": 1.23, "500 K": 1.29, "600 K": 1.33}}, "dielectric_response": {"method": "Perturbation theory in r²SCAN+rVV10 by our DFT code, on a shifted 2×2×2 mesh, with the ions' part from the harmonic modes at Γ. One soft mode can dominate that part in a cell.", "known_error": "These weren't themselves checked against measurements. In 356 oxide cells both constants were a median 2% above those of a method in VASP, whose static constant erred by about 25% against measured oxides. That one was 1.6 to 1.8 times too high for five of nine films with much La or Zr, and only 0.4 to 0.6 of the four highest measured constants, those of Nb₂O₅, SrTa₂O₆, LaLuO₃ and a bismuth borate.", "electronic_dielectric_constant": 5.44, "static_dielectric_constant": 31.6, "mean_born_charges_e": {"La": 4.64, "O": -2.66, "Ti": 5.23}}, "run_times": ["r²SCAN+rVV10 relaxation, perturbation theory with a field and Allen–Feldman sums in our DFT code (100 atoms): 517 s on 16 vCPUs (AMD EPYC)."]}